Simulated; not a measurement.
{"formula": "SrAgZnGa2", "space_group": "I-4m2", "property": "plasma frequency and Fermi velocity", "method": {"name": "r²SCAN", "program": "The DFT code and BoltzTraP2 26.3.1", "known_error": "In our tests on 28 metals, its plasma frequencies missed the measured ones by 13% in the median and were mostly too high, most of all in the magnets Fe and FeSn, at 1.7 and 2.6 times the measured."}, "notes": ["BoltzTraP2 interpolated the bands from 180 irreducible k-points. The sums over the Fermi surface are at 300 K, without spin–orbit coupling. The plasma frequency is Drude's, unscreened. All electrons are taken to have one mean free path λ, which isn't calculated. Correlations that make electrons heavier are left out."], "values": {"plasma_frequency_eV": 5.66, "rms_fermi_velocity_1e5_m_per_s": 7.57, "resistivity_times_mean_free_path_1e-16_ohm_m2": 12.6, "lowest_plasma_frequency_eV": 5.34, "highest_plasma_frequency_eV": 6.26, "resistivity_times_mean_free_path_along_best_axis_1e-16_ohm_m2": 11.9, "resistivity_times_mean_free_path_along_worst_axis_1e-16_ohm_m2": 13.0}, "structure": {"cell": {"a": 4.464, "c": 10.564}, "sites": [["Sr", "2a", 0, 0, 0], ["Ag", "2c", 0, 0.5, 0.25], ["Zn", "2d", 0, 0.5, 0.75], ["Ga", "4e", 0, 0, 0.3788]], "relaxed_in": "r²SCAN", "starting_structure": "a calculated one from the Open Quantum Materials Database"}, "ground_state": {"method": "r²SCAN", "program": "dft", "energy_above_hull_meV_per_atom": 22, "magnetic_order": "none"}, "notes_on_the_results": {"notes": ["The plasma frequency is 5.34 eV in the ab plane and 6.26 along c, with a root mean square of 5.66. On their own k-mesh, these sums have 0.45 states per eV and atom at the Fermi level.", "The resistivity times λ is 13.0 × 10⁻¹⁶ Ω m² in the ab plane and 11.9 along c, with a harmonic mean of 12.6."]}, "run_times": {"this_property": ["r²SCAN single point with band energies, 3 runs (5 atoms, 512 k-points): from 14 s (bands at 89 k-points) to 33 s (bands at 320 k-points) on 4 vCPUs (AMD EPYC), summing to 71 s.", "BoltzTraP2, band interpolation and Boltzmann transport, 2 runs (5 atoms, 4 bands): 8 s (180 irreducible k-points) and 10 s (89 irreducible k-points) on 4 vCPUs (AMD EPYC).", "Together these used 5.9 vCPU-minutes."]}}